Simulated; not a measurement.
{"material": "amorphous SiO₂/largely crystalline HfO₂ with an oxide layer of 75% W and 25% Sr", "family": "dipole layers between amorphous silica and largely crystalline hafnia", "design": {"dopant": "W", "codopant": "Sr", "share": 25}, "added_cations_1e14_per_cm2": {"Sr": 1.81, "W": 5.44}, "method": "Learned potentials made this structure. NEP89 quenched the two films, and PET-MAD relaxed them, and then, with every mass set to 25 u, melted the middle of the stack at 5000 K, held it at 3200 K for 4.5 ps, cooled it to 1400 K in 9 ps and then to 100 K, and relaxed it. r²SCAN at 500 eV (PAW, Γ point, dipole correction) then relaxed it for up to 12 steps, towards 0.12 eV/Å. Atoms tagged 0 stayed where the potentials put them, and those tagged 2 moved as one body. The undoped stacks' and crystalline oxides' values were calculated beforehand in the DFT code, with the same PAW files. A threshold shift is the vacuum step of a blank, which is the same stack with a layer of HfO₂, less this stack's.", "check_against_measurements": "This method missed its check: for six elements, differences between mean shifts were 0.32 V off, where 0.25 was allowed and predicting no change gives 0.44. That supports a large change's direction, and not its size. The other quantities are unchecked. Measured with Sr alone, in other stacks: the most negative of five caps of unknown dose (Kirsch et al., Applied Physics Letters, 2008), whose shifts were 0.25 to 0.6 V in size (Sivasubramani et al., VLSI Symposium 2007). No measured shift was compared for W.", "limits": "There is no silicon channel, gate metal or fixed charge, and the layer was put at the interface by hand. The potentials have no explicit long-range electrostatics. PET-MAD's energies favour large dipoles more than r²SCAN's do, so it probably exaggerates differences between layers. The slab's free faces can set its gap. The melt's height is fixed by an assumed volume for each oxide, which the added thickness mostly repeats.", "note": "This is one small glass. Its step scatters from glass to glass by 0.6 to 1.2 V, depending on the layer, so only the mean of many is a prediction. A state's shares are as the DFT code divides it among the atoms, and another division would give other shares.", "zero_of_the_shifts": "The blank only adds HfO₂ to HfO₂, which should shift nothing, yet its vacuum step lies 0.26 ± 0.05 V from that of the stack with no layer, for an unknown cause. So the zero of these shifts is unsure by about that much, and those from the blank were mostly more negative than the measured ones.", "threshold_shift_of_all_cells_V": {"mean": -0.501, "standard_error": 0.077, "cells": 128, "mean_from_the_stack_with_no_layer": -0.236}, "r2SCAN": {"vacuum_step_hafnia_less_silica_eV": 0.238, "slab_gap_eV": 2.072, "highest_filled_state_shares": {"O": 0.95, "Si": 0.0, "Hf": 0.05, "W": 0.0, "Sr": 0.0}, "lowest_empty_state_shares": {"O": 0.39, "Si": 0.03, "Hf": 0.0, "W": 0.58, "Sr": 0.0}, "threshold_shift_V": -1.012, "largest_force_left_eV_per_angstrom": 0.065, "dopants": {"Sr": {"effective_coordination_number": 4.09, "oxygen_bond_angstrom": 2.442, "share_of_its_oxygens_on_Si": 0.22, "share_of_its_oxygens_on_Hf": 0.22}, "W": {"effective_coordination_number": 4.07, "oxygen_bond_angstrom": 1.803, "share_of_its_oxygens_on_Si": 0.33, "share_of_its_oxygens_on_Hf": 0.25}}, "Si_O_Si_bridges": 44, "oxygens_on_one_Si": 9, "O_O_bonds": 0}, "structure_from_the_learned_potentials": {"cell_angstrom": [10.5, 10.5, 30.0], "elements": "O O O O O O Si O O O O Si O Si O O O O O O Si Si O O O Si O O Si Si O O Si O O O Si Si O O O Si O Si O Si O O O O O Si Si Si O O Si Si O Si O Si O Si O O O Si O O O Si O O O Hf O O O Hf Hf Hf O O O Hf Hf O O O O O O O O O O O Hf O O Hf O Hf O Hf O O Hf Hf O O Hf O O Hf Hf Hf O O O O O Hf Hf Hf O O O O O O Hf O O O Hf Hf O O Hf Hf O O O O O O O W O O O Sr O O W O O O O W O O O W W Sr W O O O", "tags": "1000110101101101010001000110101111010011010010111001100011011011001000101211222212112122121222211111122121122121211221122221211112122112111222121111111111111111111111111111", "positions_angstrom": [[6.033, 0.209, 12.641], [0.661, 9.747, 8.009], [6.392, 0.08, 5.744], [7.056, 6.276, 7.634], [8.957, 1.146, 11.651], [6.564, 4.463, 9.511], [3.548, 4.322, 8.256], [2.334, 4.43, 11.729], [1.014, 5.761, 5.386], [2.143, 8.788, 10.137], [8.435, 7.631, 12.619], [2.032, 4.522, 5.685], [5.885, 7.757, 12.623], [6.316, 8.887, 9.669], [0.21, 8.219, 5.891], [8.677, 2.219, 9.341], [8.786, 9.761, 6.734], [3.539, 5.348, 9.475], [6.623, 9.384, 8.158], [3.448, 2.837, 8.903], [7.683, 5.137, 8.565], [5.26, 0.628, 11.17], [4.848, 4.446, 7.287], [6.923, 8.059, 5.809], [3.56, 4.6, 5.033], [10.401, 5.877, 9.308], [4.973, 4.694, 11.626], [0.083, 6.417, 7.798], [1.619, 10.07, 9.321], [8.781, 2.547, 7.758], [7.593, 8.944, 10.729], [3.188, 6.822, 11.498], [0.062, 1.042, 11.795], [3.997, 1.45, 11.574], [0.452, 0.403, 5.631], [10.134, 4.831, 12.255], [10.4, 6.648, 6.187], [6.131, 1.59, 6.312], [0.472, 4.39, 9.775], [3.736, 9.439, 13.672], [1.228, 3.154, 5.236], [1.815, 7.627, 11.172], [7.602, 1.926, 6.871], [0.953, 1.858, 6.197], [0.619, 6.805, 10.426], [5.069, 4.354, 5.68], [8.801, 5.84, 9.544], [5.084, 9.727, 10.339], [7.429, 3.281, 11.612], [2.431, 1.623, 6.807], [10.278, 2.245, 7.251], [0.784, 4.073, 11.342], [7.896, 1.965, 10.74], [3.51, 1.493, 7.999], [5.62, 2.829, 5.36], [5.017, 1.381, 7.465], [7.102, 7.506, 11.471], [6.518, 4.529, 11.13], [8.871, 6.285, 5.701], [3.567, 5.314, 11.084], [0.741, 0.363, 10.472], [7.275, 6.494, 6.042], [6.096, 7.295, 10.082], [1.13, 7.63, 14.202], [2.263, 4.556, 7.297], [8.531, 4.134, 7.626], [6.5, 1.292, 10.345], [10.399, 9.663, 6.564], [6.222, 5.468, 5.287], [3.064, 0.186, 8.808], [1.252, 8.023, 12.637], [7.186, 9.444, 6.623], [3.894, 5.723, 17.267], [4.065, 10.261, 24.954], [9.26, 9.582, 19.279], [9.303, 8.153, 20.768], [9.301, 2.614, 22.953], [7.561, 7.821, 24.909], [7.567, 10.264, 24.957], [5.812, 3.862, 24.537], [5.82, 2.934, 20.852], [7.564, 1.204, 23.432], [7.948, 5.282, 14.327], [7.6, 1.481, 21.262], [4.062, 2.568, 24.904], [0.465, 0.28, 19.499], [4.067, 6.448, 23.431], [9.314, 0.084, 23.143], [4.033, 0.406, 17.431], [4.061, 5.012, 24.962], [3.986, 9.266, 20.893], [2.307, 2.608, 22.952], [0.567, 5.008, 24.967], [9.309, 7.862, 22.951], [5.816, 0.085, 23.14], [9.34, 4.336, 19.333], [0.59, 4.025, 21.072], [7.529, 9.244, 21.036], [2.304, 2.887, 20.826], [7.544, 6.707, 21.276], [4.052, 4.013, 21.086], [5.817, 9.113, 24.529], [5.81, 2.612, 22.949], [4.052, 5.445, 19.604], [7.562, 5.013, 24.966], [9.349, 2.888, 20.828], [5.889, 6.844, 19.229], [0.557, 2.566, 24.907], [9.311, 3.863, 24.541], [5.818, 8.148, 20.792], [5.816, 5.332, 23.147], [2.293, 1.476, 19.38], [7.564, 6.452, 23.437], [0.441, 0.541, 13.317], [7.367, 5.808, 11.721], [2.318, 9.11, 24.53], [0.568, 6.446, 23.434], [7.572, 0.28, 19.563], [2.333, 6.801, 19.35], [2.323, 7.857, 22.945], [7.557, 2.57, 24.91], [4.071, 7.819, 24.902], [9.315, 5.336, 23.155], [2.303, 8.096, 20.819], [4.064, 1.199, 23.429], [0.573, 5.472, 19.579], [0.642, 9.269, 20.888], [7.732, 3.529, 17.195], [0.524, 1.462, 21.266], [0.572, 7.816, 24.901], [5.818, 9.538, 19.185], [2.316, 5.33, 23.144], [9.315, 9.115, 24.535], [4.054, 1.495, 21.309], [0.558, 6.725, 21.263], [0.565, 10.257, 24.96], [7.612, 5.428, 19.687], [4.119, 0.361, 19.591], [4.111, 6.714, 21.256], [2.312, 0.082, 23.141], [0.563, 1.198, 23.434], [2.313, 3.862, 24.537], [2.277, 6.616, 14.796], [5.817, 7.861, 22.945], [1.002, 5.487, 17.265], [2.339, 4.297, 19.286], [9.758, 1.859, 15.663], [9.049, 9.868, 15.165], [7.592, 4.012, 21.13], [5.446, 9.259, 13.563], [2.575, 3.893, 15.472], [0.554, 10.482, 17.153], [7.527, 0.651, 17.467], [2.89, 2.018, 13.556], [6.812, 2.01, 15.08], [0.941, 8.904, 15.108], [2.56, 10.037, 16.938], [9.354, 1.577, 19.296], [6.131, 9.145, 15.16], [0.731, 2.538, 11.815], [2.254, 9.572, 18.805], [0.038, 0.186, 15.261], [10.288, 6.657, 14.318], [2.17, 0.625, 15.454], [5.781, 1.554, 19.413], [8.997, 5.997, 13.204], [2.44, 5.444, 16.26], [5.559, 8.149, 17.218], [7.945, 2.026, 16.376], [5.83, 4.376, 19.346], [9.277, 6.79, 19.304], [3.256, 8.509, 16.459]]}, "structure_after_r2SCAN": {"cell_angstrom": [10.5, 10.5, 30.0], "elements": "O O O O O O Si O O O O Si O Si O O O O O O Si Si O O O Si O O Si Si O O Si O O O Si Si O O O Si O Si O Si O O O O O Si Si Si O O Si Si O Si O Si O Si O O O Si O O O Si O O O Hf O O O Hf Hf Hf O O O Hf Hf O O O O O O O O O O O Hf O O Hf O Hf O Hf O O Hf Hf O O Hf O O Hf Hf Hf O O O O O Hf Hf Hf O O O O O O Hf O O O Hf Hf O O Hf Hf O O O O O O O W O O O Sr O O W O O O O W O O O W W Sr W O O O", "tags": "1000110101101101010001000110101111010011010010111001100011011011001000101211222212112122121222211111122121122121211221122221211112122112111222121111111111111111111111111111", "positions_angstrom": [[6.177, 0.296, 12.47], [0.661, 9.747, 8.009], [6.392, 0.08, 5.744], [7.056, 6.276, 7.634], [8.966, 1.082, 11.595], [6.582, 4.434, 9.503], [3.548, 4.322, 8.256], [2.354, 4.372, 11.642], [1.014, 5.761, 5.386], [2.206, 8.696, 10.037], [8.644, 7.518, 12.415], [2.032, 4.522, 5.685], [6.083, 7.772, 12.619], [6.367, 8.826, 9.655], [0.21, 8.219, 5.891], [8.744, 2.238, 9.337], [8.786, 9.761, 6.734], [3.571, 5.366, 9.454], [6.623, 9.384, 8.158], [3.448, 2.837, 8.903], [7.683, 5.137, 8.565], [5.335, 0.622, 11.025], [4.848, 4.446, 7.287], [6.923, 8.059, 5.809], [3.56, 4.6, 5.033], [10.411, 5.869, 9.303], [4.983, 4.651, 11.608], [0.083, 6.417, 7.798], [1.651, 10.007, 9.29], [8.781, 2.547, 7.758], [7.674, 8.89, 10.656], [3.214, 6.782, 11.505], [0.077, 0.972, 11.688], [4.086, 1.471, 11.378], [0.452, 0.403, 5.631], [10.188, 4.712, 12.196], [10.4, 6.648, 6.187], [6.131, 1.59, 6.312], [0.493, 4.376, 9.689], [3.877, 9.535, 13.475], [1.228, 3.154, 5.236], [1.858, 7.602, 11.141], [7.602, 1.926, 6.871], [0.953, 1.858, 6.197], [0.643, 6.766, 10.434], [5.069, 4.354, 5.68], [8.808, 5.845, 9.54], [5.132, 9.654, 10.33], [7.387, 3.178, 11.588], [2.431, 1.623, 6.807], [10.278, 2.245, 7.251], [0.825, 3.994, 11.237], [7.915, 1.907, 10.689], [3.51, 1.493, 7.999], [5.62, 2.829, 5.36], [5.017, 1.381, 7.465], [7.22, 7.439, 11.422], [6.527, 4.468, 11.127], [8.871, 6.285, 5.701], [3.588, 5.282, 11.066], [0.732, 0.235, 10.408], [7.275, 6.494, 6.042], [6.166, 7.235, 10.061], [1.253, 7.576, 14.128], [2.263, 4.556, 7.297], [8.531, 4.134, 7.626], [6.569, 1.225, 10.145], [10.399, 9.663, 6.564], [6.222, 5.468, 5.287], [3.064, 0.186, 8.808], [1.311, 8.073, 12.587], [7.186, 9.444, 6.623], [3.962, 5.508, 16.945], [4.082, 10.146, 24.554], [9.255, 9.423, 18.883], [9.312, 8.004, 20.374], [9.318, 2.5, 22.552], [7.578, 7.706, 24.508], [7.584, 10.149, 24.556], [5.829, 3.748, 24.136], [5.834, 2.8, 20.464], [7.581, 1.089, 23.031], [8.052, 5.236, 14.268], [7.602, 1.362, 20.865], [4.08, 2.454, 24.503], [0.448, 0.14, 19.124], [4.084, 6.334, 23.03], [9.331, -0.03, 22.742], [3.94, 0.264, 17.03], [4.079, 4.897, 24.562], [3.969, 9.132, 20.42], [2.324, 2.494, 22.551], [0.584, 4.893, 24.566], [9.326, 7.748, 22.551], [5.833, -0.029, 22.739], [9.357, 4.18, 18.928], [0.619, 3.892, 20.669], [7.535, 9.121, 20.649], [2.32, 2.721, 20.421], [7.567, 6.591, 20.874], [4.055, 3.875, 20.707], [5.834, 8.999, 24.128], [5.827, 2.497, 22.548], [4.066, 5.286, 19.235], [7.579, 4.898, 24.566], [9.364, 2.76, 20.437], [5.912, 6.693, 18.859], [0.574, 2.451, 24.507], [9.328, 3.748, 24.141], [5.826, 8.013, 20.406], [5.833, 5.218, 22.746], [2.31, 1.243, 19.014], [7.581, 6.337, 23.036], [0.532, 0.462, 13.149], [7.39, 5.724, 11.72], [2.335, 8.996, 24.129], [0.585, 6.331, 23.034], [7.591, 0.142, 19.195], [2.351, 6.625, 18.965], [2.34, 7.743, 22.544], [7.574, 2.455, 24.509], [4.088, 7.704, 24.502], [9.332, 5.221, 22.754], [2.305, 7.937, 20.432], [4.081, 1.085, 23.029], [0.589, 5.315, 19.188], [0.654, 9.131, 20.497], [7.648, 3.43, 16.87], [0.53, 1.348, 20.865], [0.59, 7.702, 24.5], [5.85, 9.398, 18.779], [2.333, 5.216, 22.744], [9.332, 9.0, 24.134], [4.092, 1.364, 20.89], [0.565, 6.593, 20.856], [0.582, 10.143, 24.559], [7.629, 5.275, 19.304], [4.178, 0.242, 19.168], [4.13, 6.598, 20.86], [2.329, -0.032, 22.74], [0.58, 1.083, 23.033], [2.33, 3.747, 24.136], [2.397, 6.474, 14.521], [5.834, 7.746, 22.544], [1.027, 5.325, 16.89], [2.365, 4.103, 18.87], [9.561, 1.748, 15.244], [9.237, 9.593, 14.781], [7.611, 3.889, 20.746], [5.594, 9.353, 13.407], [2.625, 3.719, 15.125], [0.45, 10.504, 16.887], [7.493, 0.532, 17.074], [3.041, 1.849, 13.46], [6.551, 1.955, 14.787], [1.15, 8.767, 15.166], [2.547, 9.745, 16.573], [9.341, 1.431, 18.912], [6.243, 9.361, 15.008], [0.757, 2.451, 11.609], [2.125, 9.297, 18.325], [0.036, 0.167, 15.069], [10.389, 6.626, 14.241], [2.078, 0.518, 15.189], [5.808, 1.428, 18.999], [9.123, 5.919, 13.145], [2.506, 5.254, 15.951], [5.756, 7.953, 16.871], [7.775, 1.941, 16.009], [5.844, 4.226, 18.968], [9.298, 6.64, 18.905], [3.492, 8.32, 16.16]]}, "run_times": ["melt and quench of 2 cells with the learned potential PET-MAD, 64 runs (172 atoms): 2,326 to 5,954 s each on 4 vCPUs (AMD EPYC, Intel Xeon).", "r²SCAN relaxation, 128 runs (172 atoms): 147 to 1,812 s each on 16 vCPUs (AMD EPYC, Intel Xeon).", "HSE06 single point, 4 runs (172 atoms): 486 to 867 s each on 16 vCPUs (AMD EPYC, Intel Xeon)."]}